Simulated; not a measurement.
{"formula": "K2SrPaTe4", "space_group": "P2/m", "property": "relaxed structure and formation energy", "method": {"name": "r²SCAN+rVV10", "program": "dft", "known_error": "On compounds of Pa to Cm in our tests, with or without rVV10, it missed over 50 measured formation enthalpies by 0.07 to 0.08 eV per atom and 147 volumes by 2.2% on average. Its competing phases and elements may have used any of our builds. Put on one zero, their energies agreed within 0.13 meV per atom in nine of ten, but about one magnetic run in fifty ended in another state."}, "notes": ["A learned potential took the relaxation's first steps, and DFT finished it. No distortion of lower symmetry was looked for, except any that an order of spins or orbitals brings, so the crystal may be unstable against one.", "The values with spin–orbit coupling rest on a further run, with no atom moved and the spins started along c. All the others leave it out. With Pa to Cm we haven't tested the coupling's effect on the formation energy against measurement, and it can differ much between functionals and between programs.", "The hull is built from a list of measured and predicted phases of these elements, in the same method. Most of those were relaxed by a learned potential and then loosely by DFT, which in a few left the potential's cell as it was.", "In our tests the cohesive energies of Th to Cm missed by up to 1 eV per atom.", "A label such as K1 counts that element's sites, in the structure's order.", "The formation energy is relative to bcc K, fcc Sr (ferromagnetic in r²SCAN+rVV10, unlike the real metal; the moments lower that metal by about 8 meV per Sr atom), tetragonal Pa and trigonal Te.", "Our list of phases has no other structure of this formula, so none was compared.", "Few compounds of Pa have been made, so a missing competing phase is likelier than usual.", "A partly filled 5f shell has several states in r²SCAN, and a calculation can end in one that is up to 0.1 eV per atom above the lowest, with another gap and another ranking of the magnetic orders.", "The moments on protactinium are the spins alone, without the orbital moment, which opposes the spin and is usually as large or larger. The real moments on protactinium, and their order, may be quite different, or they may vanish.", "Protactinium has no stable isotope, so this crystal is radioactive.", "Its gap is called direct or indirect in the zone of the magnetic cell, which is 4 times as large as the crystal's primitive cell and folds its bands.", "With moments on an open 5f shell, the gap in r²SCAN+rVV10 was typically one to two thirds of HSE06's in our tests, both without spin–orbit coupling, which may narrow them.", "With spin–orbit coupling a gap in r²SCAN+rVV10 is usually too narrow, so it needn't be nearer the real one than the gap without.", "r²SCAN+rVV10 can choose the wrong magnetic order, or give one to a crystal that really has none."], "caution": "Some of these results are doubtful; see the notes after them.", "structure": {"cell": {"a": 8.072, "b": 4.645, "c": 8.483, "beta": 108.12}, "sites": [["K", "1a", 0, 0, 0], ["K", "1e", 0.5, 0.5, 0], ["Sr", "1f", 0, 0.5, 0.5], ["Pa", "1g", 0.5, 0, 0.5], ["Te", "2m", 0.2604, 0, 0.7195], ["Te", "2n", 0.2775, 0.5, 0.2848]], "relaxed_in": "r²SCAN+rVV10", "before_relaxation": {"source": "a calculated one from the Alexandria database", "space_group": "P2/m", "cell": {"a": 8.147, "b": 4.666, "c": 8.628, "beta": 107.91}, "sites": [["K", "1a", 0, 0, 0], ["K", "1e", 0.5, 0.5, 0], ["Sr", "1f", 0, 0.5, 0.5], ["Pa", "1g", 0.5, 0, 0.5], ["Te", "2m", 0.2612, 0, 0.7158], ["Te", "2n", 0.2806, 0.5, 0.2892]]}}, "values": {"formation_energy_eV_per_atom": -1.457, "energy_above_hull_meV_per_atom": 9, "cohesive_energy_eV_per_atom": 4.04, "band_gap_eV": 0.81, "gap_is_direct": true, "least_direct_gap_eV": 0.81, "density_g_per_cm3": 4.98, "volume_Å3_per_atom": 37.79, "magnetic_order": "antiferromagnetic", "kind_of_order_is_decided_in_this_method": false, "net_moment_μB_per_formula_unit": 0.0, "formation_energy_with_spin_orbit_eV_per_atom": -1.451, "band_gap_with_spin_orbit_eV": 0.61, "dimensions_of_bonding": 3, "is_polar": false, "nearest_neighbours_Å": {"Pa–Te": 3.07, "Sr–Te": 3.29, "K–Te": 3.43}, "neighbours": {"K1": "6 Te (4 at 3.59 and 2 at 3.63 Å) [KTe₆ octahedron, angles 81 to 99°]", "K2": "6 Te (2 at 3.43 and 4 at 3.45 Å) [KTe₆ octahedron, angles 80 to 100°]", "Sr": "6 Te (4 at 3.29 and 2 at 3.30 Å) [SrTe₆ octahedron, angles 84 to 96°]", "Pa": "6 Te (2 at 3.07 and 4 at 3.15 Å) [PaTe₆ octahedron, angles 85 to 95°]", "Te1": "1 Pa at 3.07 Å, 2 Sr at 3.29 Å and 3 K (2 at 3.45 and 1 at 3.63 Å)", "Te2": "2 Pa at 3.15 Å, 1 Sr at 3.30 Å and 3 K (1 at 3.43 and 2 at 3.59 Å)"}, "lowest_mixture_of_other_formulas": [{"formula": "K2PaTe3", "space_group": "C2/m", "share_of_atoms": 0.75, "formation_energy_eV_per_atom": -1.274, "structure_is_by_analogy": true}, {"formula": "SrTe", "space_group": "Fm-3m", "share_of_atoms": 0.25, "formation_energy_eV_per_atom": -2.04, "structure_is_from": "the Materials Project"}], "energy_above_that_mixture_meV_per_atom": 9}, "notes_on_the_results": {"notes": ["Through its 6 Te, Sr shares edges with 2 Sr and 4 Pa. Through its 6 Te, Pa shares edges with 4 Sr and 2 Pa. That count leaves out K.", "The magnetic order is undecided, since the lowest states are too close to rank with confidence.", "Spin–orbit coupling changes the gap by at most a third, and on average narrows the direct gaps by under a third of the least one, so the bands are taken not to be inverted by it. Its band edges weren't searched for again with spin–orbit coupling, so its gap with that may be too wide.", "The search for the ground state has two passes, and its times and messages cover both. That descent is used where it ends clearly lower. The competing phases had no such descent, so a magnetic one may have a lower state too, which would raise the crystal against it.", "The filling of the orbitals can lower the symmetry, and so split sites and k-points that would be equivalent. The space group, polarity and names of k-points here are those of the structure with any slight distortion averaged out."]}, "run_times": {"relaxation_and_ground_state": ["The learned potential PET-MAD, first guess at the structure, which DFT may not use (8 atoms): 16 s on 4 vCPUs (AMD EPYC).", "r²SCAN+rVV10 single point, 21 runs (spin-polarised): from 45 s (8 atoms, 60 k-points, light settings) to 23 min (32 atoms, 20 k-points, light settings) on 4 vCPUs (Intel Xeon), summing to 99 min.", "r²SCAN+rVV10 single point, 7 runs (spin-polarised): from 28 s (8 atoms, 80 k-points, light settings) to 2.3 min (16 atoms, 30 k-points, light settings) on 16 vCPUs (Intel Xeon), summing to 9.0 min.", "r²SCAN+rVV10 relaxation, 8 runs (spin-polarised): from 94 s (8 atoms, 140 k-points, 2 steps) to 58 min (32 atoms, 24 k-points, 6 steps) on 16 vCPUs (Intel Xeon), summing to 99 min.", "r²SCAN+rVV10 relaxation, 3 runs (8 atoms, spin-polarised, 6 steps): from 5.9 min (60 k-points) to 12 min (128 k-points) on 4 vCPUs (Intel Xeon), summing to 31 min.", "r²SCAN+rVV10 single point (8 atoms, 60 k-points, light settings): 18 s on 4 vCPUs (Intel Xeon).", "r²SCAN+rVV10 single point, 5 runs (spin-polarised, light settings): from 14 s (16 atoms, 36 k-points) to 24 s (32 atoms, 24 k-points) on 16 vCPUs (Intel Xeon), summing to 82 s.", "r²SCAN+rVV10 search for the lowest filling of the orbitals, 18 runs (spin-polarised): from 32 s (8 atoms, 72 k-points, light settings) to 6.1 min (32 atoms, 20 k-points, light settings) on 4 vCPUs (Intel Xeon), summing to 40 min.", "r²SCAN+rVV10 relaxation, 3 runs (8 atoms, spin-polarised): from 70 s (128 k-points, 2 steps) to 1.9 min (140 k-points, 2 steps) on 4 vCPUs (Intel Xeon), summing to 4.7 min.", "r²SCAN+rVV10 relaxation, 4 runs (spin-polarised, 2 steps): from 82 s (16 atoms, 64 k-points) to 8.7 min (32 atoms, 32 k-points) on 16 vCPUs (Intel Xeon), summing to 21 min.", "r²SCAN+rVV10 single point, 5 runs (light settings): from 10 s (8 atoms, 60 k-points) to 3.1 min (16 atoms, 40 k-points, spin-polarised) on 4 vCPUs (Intel Xeon), summing to 8.7 min.", "r²SCAN+rVV10 single point with band energies, 2 runs (32 atoms, 32 k-points, spin-polarised): 5.8 min (bands at 20 k-points) and 7.3 min (bands at 50 k-points) on 16 vCPUs (Intel Xeon).", "r²SCAN+rVV10 single point with band energies (32 atoms, 12 k-points, bands at 8 k-points, spin-polarised): 11 min on 4 vCPUs (Intel Xeon).", "r²SCAN+rVV10 search for the lowest filling of the orbitals with band energies, 2 runs (32 atoms, 32 k-points, spin-polarised): 2.8 min (bands at 20 k-points) and 5.8 min (bands at 50 k-points) on 16 vCPUs (Intel Xeon).", "r²SCAN+rVV10 search for the lowest filling of the orbitals with band energies (32 atoms, 12 k-points, bands at 8 k-points, spin-polarised): 5.7 min on 4 vCPUs (Intel Xeon).", "r²SCAN+rVV10+SOC single point with band energies (32 atoms, 12 k-points, bands at 8 k-points): 3.3 min on 16 vCPUs (Intel Xeon).", "Together these used 55 vCPU-hours."]}}